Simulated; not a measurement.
{"material": "amorphous LuTaO₄ on GaN", "family": "amorphous insulators on GaN and silicon carbide", "design": {"channel": "GaN", "host": "Lu", "guest": "Ta", "share": 0.5, "nitrogen": 0}, "what": "one cell of amorphous LuTaO₄", "formula": "Lu16Ta16O64", "method": "Quenched from the melt with the learned potential PET-MAD, which also gave the vibrations, and relaxed with its cell in r²SCAN (our DFT code). The gap with vibrations is from one snapshot, so its difference from the gap at rest is noisy. A gap is at Γ. It passes over one filled level for every 20 anions, and up to as many empty ones that are spread over fewer than ten atoms. The optical permittivity is from r²SCAN in VASP.", "check_against_measurements": {"summary": "Barriers for holes were compared with 18 photoemission values from three groups, mostly of simple oxides on GaN. A change of insulator within one group's values was 0.63 eV off, against 1.03 eV for predicting no change, but among the metal oxides alone it was hardly better than predicting no change. Barriers for electrons failed the same check (1.6 eV off, no better than no change), and oxynitrides, the interface's own dipole and the other properties are unchecked.", "properties": {"barrier for holes": {"bar": "missed, with an error in a change of 0.63 eV, where 0.5 was allowed and predicting no change gives 1.03", "least_change_taken_as_resolved": "0.65 eV"}}, "failed": {"barrier for electrons": "an error in a change of 1.63 eV, against a bar of 0.50 and 1.60 for predicting no change"}}, "known_limit": "Against 12 measured cases on GaN and SiC, ten of this method's conduction edges were within about 0.8 eV, as often high as low. MgO's was about 3 eV too low, and that of an oxide of Al and Ti 1.5 eV too high. So a change in the barrier for electrons between insulators was no better than predicting none.", "caveats": ["By our own rule, a cell is partly crystallised if its cations' strongest Bragg peak is over half a perfect crystal's. Glassy ones have 0.15 to 0.4 of it, and some lie between.", "The hybrid's gaps of these glasses can miss those of real films by about 2 eV either way. Silica's is 9.9 eV against a measured 8.9 (Afanas'ev and Stesmans, 2000), and MgO's barriers on GaN are 2.3 eV for holes and 0.1 for electrons, against a measured 1.2 and 2.8 (Supardan and colleagues, 2019)."], "quench_ps": 13.8, "partly_crystallised": false, "density_g_cm3": 8.483, "optical_permittivity_zz": 3.909, "gap_ev": {"r2scan": 3.962, "hse06": 5.099, "dielectric_dependent_pbe0": 5.924, "dielectric_dependent_pbe0_with_vibrations": 5.551}, "cations": {"Lu": {"anions_around": 7.0, "median_bond_angstrom": 2.264}, "Ta": {"anions_around": 5.812, "median_bond_angstrom": 1.972}}, "largest_force_left_ev_angstrom": 0.047, "structure_from_learned_potential": {"lattice_angstrom": [[10.956, 0.0, 0.0], [0.0, 10.956, 0.0], [0.0, 0.0, 10.956]], "sites_fractional": [["Lu", 0.3552, 0.5819, 0.0269], ["O", 0.0224, 0.8138, 0.1314], ["Lu", 0.9237, 0.9665, 0.4854], ["O", 0.3825, 0.7241, 0.4656], ["O", 0.725, 0.3345, 0.1486], ["O", 0.1912, 0.2434, 0.6632], ["Lu", 0.5583, 0.3277, 0.5035], ["Lu", 0.2734, 0.6495, 0.7271], ["Ta", 0.8041, 0.9299, 0.9129], ["Lu", 0.3755, 0.182, 0.7323], ["Ta", 0.7052, 0.7767, 0.2225], ["Ta", 0.0197, 0.6571, 0.5046], ["Ta", 0.2975, 0.9191, 0.5051], ["O", 0.2705, 0.8398, 0.6592], ["O", 0.9186, 0.4912, 0.5348], ["O", 0.9043, 0.2705, 0.6506], ["O", 0.9195, 0.4047, 0.2949], ["O", 0.077, 0.8255, 0.5272], ["Lu", 0.4776, 0.2823, 0.027], ["O", 0.8261, 0.8817, 0.31], ["O", 0.379, 0.0508, 0.5909], ["O", 0.648, 0.4052, 0.6748], ["O", 0.9486, 0.1533, 0.4214], ["O", 0.7395, 0.6197, 0.1567], ["O", 0.4656, 0.9273, 0.4268], ["O", 0.9161, 0.8606, 0.8181], ["Lu", 0.7249, 0.47, 0.2909], ["O", 0.8095, 0.1159, 0.2063], ["O", 0.9399, 0.4701, 0.0412], ["Ta", 0.5056, 0.4528, 0.7904], ["O", 0.7431, 0.068, 0.8446], ["O", 0.637, 0.7127, 0.6118], ["O", 0.4566, 0.5969, 0.6671], ["O", 0.0946, 0.4463, 0.7936], ["O", 0.8832, 0.7195, 0.5837], ["Lu", 0.1421, 0.1737, 0.3446], ["O", 0.4243, 0.4829, 0.4555], ["O", 0.1654, 0.5793, 0.5733], ["O", 0.2165, 0.001, 0.066], ["O", 0.538, 0.465, 0.9738], ["Ta", 0.9102, 0.9723, 0.1759], ["O", 0.095, 0.2201, 0.1255], ["O", 0.0222, 0.229, 0.8938], ["O", 0.5834, 0.1327, 0.3973], ["Lu", 0.089, 0.8834, 0.7344], ["O", 0.6546, 0.5154, 0.468], ["O", 0.1123, 0.7023, 0.8245], ["Lu", 0.7213, 0.2379, 0.7563], ["O", 0.4084, 0.3534, 0.6506], ["O", 0.7766, 0.3314, 0.9127], ["Ta", 0.1767, 0.8697, 0.1684], ["O", 0.577, 0.1657, 0.632], ["O", 0.8721, 0.5815, 0.8366], ["O", 0.4394, 0.5852, 0.2187], ["O", 0.1564, 0.5637, 0.0347], ["O", 0.7954, 0.8629, 0.0834], ["O", 0.5521, 0.1405, 0.136], ["Lu", 0.7779, 0.5721, 0.6579], ["O", 0.5233, 0.2754, 0.8387], ["O", 0.2557, 0.873, 0.3223], ["O", 0.2138, 0.4971, 0.308], ["O", 0.7455, 0.3015, 0.4134], ["Ta", 0.9176, 0.3263, 0.4579], ["O", 0.3436, 0.3879, 0.1158], ["Ta", 0.5558, 0.7575, 0.7743], ["Ta", 0.1604, 0.1432, 0.9823], ["Ta", 0.3685, 0.4304, 0.2809], ["O", 0.7348, 0.9774, 0.5356], ["Lu", 0.8944, 0.2728, 0.0567], ["O", 0.1508, 0.054, 0.8232], ["O", 0.6118, 0.7197, 0.3586], ["Lu", 0.2481, 0.4019, 0.536], ["O", 0.989, 0.0412, 0.6561], ["Lu", 0.425, 0.7753, 0.2752], ["Lu", 0.7437, 0.5126, 0.9727], ["O", 0.3155, 0.2836, 0.3745], ["O", 0.9331, 0.0358, 0.0138], ["Ta", 0.5708, 0.0126, 0.5449], ["O", 0.2941, 0.7593, 0.1159], ["O", 0.6324, 0.5902, 0.8156], ["O", 0.414, 0.731, 0.8657], ["O", 0.9976, 0.6542, 0.3382], ["O", 0.18, 0.0373, 0.4738], ["O", 0.0572, 0.0023, 0.2598], ["Ta", 0.5241, 0.6312, 0.502], ["O", 0.3096, 0.2074, 0.9371], ["O", 0.6699, 0.8202, 0.8845], ["O", 0.5481, 0.3516, 0.2897], ["Ta", 0.0378, 0.5558, 0.8972], ["Ta", 0.6528, 0.1988, 0.2543], ["Lu", 0.0533, 0.5268, 0.2032], ["O", 0.3447, 0.4966, 0.8429], ["O", 0.5686, 0.8417, 0.1587], ["O", 0.0911, 0.329, 0.451], ["O", 0.5365, 0.9075, 0.69], ["Ta", 0.0428, 0.1903, 0.7231]]}, "structure_after_r2scan": {"lattice_angstrom": [[10.918, -0.214, 0.026], [-0.214, 10.924, -0.052], [0.026, -0.052, 11.032]], "sites_fractional": [["Lu", 0.3633, 0.5954, 0.0268], ["O", 0.0052, 0.8271, 0.131], ["Lu", 0.9111, 0.9526, 0.4785], ["O", 0.3903, 0.7259, 0.4673], ["O", 0.7435, 0.3598, 0.1681], ["O", 0.1785, 0.2202, 0.6827], ["Lu", 0.5657, 0.3404, 0.5013], ["Lu", 0.2674, 0.6452, 0.7284], ["Ta", 0.8036, 0.9454, 0.9132], ["Lu", 0.3727, 0.1898, 0.7285], ["Ta", 0.6919, 0.7765, 0.2098], ["Ta", 0.0256, 0.6453, 0.4864], ["Ta", 0.2867, 0.9256, 0.5017], ["O", 0.2293, 0.8314, 0.6399], ["O", 0.9034, 0.4926, 0.5173], ["O", 0.9016, 0.261, 0.6539], ["O", 0.9561, 0.3562, 0.2992], ["O", 0.046, 0.8091, 0.4446], ["Lu", 0.4697, 0.283, 0.0221], ["O", 0.814, 0.8849, 0.3041], ["O", 0.375, 0.0482, 0.5971], ["O", 0.6568, 0.4152, 0.6757], ["O", 0.9381, 0.1387, 0.4281], ["O", 0.7408, 0.6212, 0.1633], ["O", 0.4516, 0.9423, 0.4145], ["O", 0.8995, 0.8345, 0.8501], ["Lu", 0.7968, 0.492, 0.3144], ["O", 0.8089, 0.1276, 0.2087], ["O", 0.9475, 0.4629, 0.0463], ["Ta", 0.5116, 0.4624, 0.7924], ["O", 0.8099, 0.0818, 0.8132], ["O", 0.6593, 0.7105, 0.6172], ["O", 0.4622, 0.6067, 0.668], ["O", 0.1248, 0.4759, 0.7763], ["O", 0.9416, 0.7097, 0.6257], ["Lu", 0.1367, 0.1836, 0.3445], ["O", 0.4354, 0.4897, 0.4549], ["O", 0.1704, 0.5883, 0.556], ["O", 0.2129, 0.0056, 0.072], ["O", 0.5418, 0.4663, 0.9771], ["Ta", 0.9039, 0.98, 0.1812], ["O", 0.1012, 0.2302, 0.1265], ["O", 0.0276, 0.2394, 0.8953], ["O", 0.5889, 0.1398, 0.3933], ["Lu", 0.0605, 0.8574, 0.7431], ["O", 0.6618, 0.5299, 0.4527], ["O", 0.121, 0.7053, 0.8508], ["Lu", 0.7182, 0.2429, 0.7608], ["O", 0.4095, 0.3615, 0.6494], ["O", 0.7655, 0.3188, 0.9292], ["Ta", 0.1657, 0.8733, 0.1711], ["O", 0.5775, 0.169, 0.6306], ["O", 0.8806, 0.5602, 0.8455], ["O", 0.4303, 0.5894, 0.2176], ["O", 0.1696, 0.5467, 0.0329], ["O", 0.774, 0.885, 0.082], ["O", 0.5679, 0.157, 0.1233], ["Lu", 0.7909, 0.5778, 0.6704], ["O", 0.5231, 0.2818, 0.8354], ["O", 0.2493, 0.8755, 0.3221], ["O", 0.2202, 0.4884, 0.329], ["O", 0.7497, 0.3126, 0.4145], ["Ta", 0.9188, 0.3045, 0.4726], ["O", 0.3401, 0.3837, 0.1204], ["Ta", 0.5546, 0.7644, 0.7684], ["Ta", 0.1514, 0.1423, 0.9843], ["Ta", 0.3789, 0.4305, 0.2806], ["O", 0.7221, 0.9707, 0.5296], ["Lu", 0.895, 0.2671, 0.0646], ["O", 0.1093, 0.0332, 0.843], ["O", 0.6077, 0.7416, 0.3591], ["Lu", 0.2546, 0.409, 0.5296], ["O", 0.9875, 0.0118, 0.6476], ["Lu", 0.415, 0.7792, 0.2791], ["Lu", 0.7474, 0.5029, 0.9902], ["O", 0.3131, 0.2836, 0.38], ["O", 0.9302, 0.051, 0.0211], ["Ta", 0.5639, 0.0202, 0.5324], ["O", 0.2774, 0.7586, 0.1188], ["O", 0.6372, 0.6043, 0.826], ["O", 0.4099, 0.7379, 0.8597], ["O", 0.9746, 0.6041, 0.3192], ["O", 0.1762, 0.0419, 0.4693], ["O", 0.0547, 0.0122, 0.2591], ["Ta", 0.5362, 0.6425, 0.5004], ["O", 0.3046, 0.1982, 0.9282], ["O", 0.6489, 0.8705, 0.8713], ["O", 0.5392, 0.3497, 0.2882], ["Ta", 0.0497, 0.5495, 0.9005], ["Ta", 0.6574, 0.2191, 0.2521], ["Lu", 0.0776, 0.486, 0.2012], ["O", 0.3546, 0.502, 0.8464], ["O", 0.549, 0.8121, 0.1375], ["O", 0.0913, 0.3161, 0.485], ["O", 0.5198, 0.8878, 0.6587], ["Ta", 0.0282, 0.1617, 0.733]]}, "run_times": ["r²SCAN and HSE06 on the channel's crystal in our DFT code (4 atoms): 11 s on 16 vCPUs (Intel Xeon).", "melt, quench and vibrations of the glass with PET-MAD, 6 runs (96 atoms): 1,146 to 2,656 s each on 4 vCPUs (AMD EPYC, Intel Xeon).", "r²SCAN relaxation of the glass in our DFT code, 6 runs (96 atoms): 163 to 670 s each on 16 vCPUs (AMD EPYC, Intel Xeon).", "levels of the glass in our DFT code, once with HSE06 and twice with dielectric-dependent PBE0, 6 runs (96 atoms): 315 to 1,113 s each on 16 vCPUs (AMD EPYC, Intel Xeon).", "melt and quench of the insulator on the channel with PET-MAD, 10 runs (279 atoms): 763 to 3,593 s each on 16 vCPUs (AMD EPYC, Intel Xeon).", "r²SCAN relaxation of the stack in our DFT code, 10 runs (369 atoms): 353 to 608 s each on 16 vCPUs (AMD EPYC, Intel Xeon)."]}